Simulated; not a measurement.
{"step": "CF3CCHC(CF3)O* → CF3CCHC(CF2)O* + F*", "face": "θ-CuAl₂(101)", "about": "Part of a network of reactions for the thermal atomic layer deposition of CuAl2 on itself. The slab was cut from the crystal at rev-vdW-DF2's lattice (a = 6.044, c = 4.870 Å), and is 6.3 Å thick, with its lowest 42% of atoms held and Al and Cu outermost. In rev-vdW-DF2 its surface energy is 20% above that of the lowest face that was tried, (001), at chemical potentials midway between those of the film's equilibria with its two neighbouring solids. In rev-vdW-DF2's tests of this slab with Cl, CO and an adatom, a finer k-mesh than the energies' moved an energy of adsorption by up to 0.03 eV (2.5%), a wider cell (where the site was the same) by 0.01 eV (1.1%), and more held layers by 0.11 eV (10.4%), where the percentages are of those energies' mean size. By rev-vdW-DF2's static energies this ending would take up more Al even at the film's Al-poor limit, so a lone fragment here binds to a face that would probably be partly covered. The film is taken to be this form of the crystal, though it may grow in another, or be amorphous.", "method": "Plane-wave PAW DFT in our DFT code. rev-vdW-DF2 made the structures and vibrations, from starts that learned potentials proposed, and r²SCAN+rVV10, optB88-vdW and RPBE are single points on those structures. optB88-vdW is close kin to rev-vdW-DF2, so their agreement shows little, and RPBE has no dispersion, so it binds large fragments too weakly. A star marks what is adsorbed. Each fragment is alone in its cell on a clean face, where a film that grows is crowded and rough. Energies are electronic, with no zero-point energy unless they say so. The slab is Al64Cu32, with its lowest 40 atoms held, in a cell of 1.88 nm² by 25 Å, with a dipole correction. Its k-mesh is 2×2 shifted for structures and 2×2 shifted for energies, which are extrapolated from a Gaussian smearing of 0.2 eV. Each energy had a search for lower electronic states. rev-vdW-DF2's also tested for a magnet, and the other methods have spin only where it found one. Wavenumbers are with the slab held still, so by the reduced mass the stretch of a bond to one of its atoms is too low, by up to about half where that atom is much the lighter. Reactants and products are each at their lowest found, and apart, from runs that aren't among those timed here. Atoms count as bonded within 1.22 times the sum of their covalent radii plus 0.1 Å, and hollows of different stacking aren't told apart.", "search": "The learned potential PET-MAD began 18 scans and 40 guesses with the bonds half made, and refined the lowest, which it also tried at 24 other places. Another learned potential climbed from 32 copies of the lowest tops. DFT tried 3 of the lowest paths, and a lower one may exist. Moves between sites and conformers are taken to be faster than the step. One calculator jumped between all these structures, which is the likely cause of any warning on its trajectory's energy.", "known_errors": ["Against 15 barriers of small molecules on Ru, Rh, Ir and NiAl, derived from measurements (three are those of functionals that match molecular beams, one of them RPBE), the mean absolute error was 0.41 eV (46% of the mean size) in rev-vdW-DF2, 0.50 (55%) in r²SCAN+rVV10, 0.35 (39%) in optB88-vdW and 0.16 (18%) in RPBE. On average rev-vdW-DF2 put the 7 from the gas 0.56 eV (77%) too low, the 5 splittings on the surface 0.29 eV (31%) too low and the 3 recombinations 0.28 eV (22%) too high. In rev-vdW-DF2, 29 differences between them of over 0.2 eV (0.87 on average) were 58% off, and 86% had the right sign. So rev-vdW-DF2 missed our pass mark (0.2 eV and 25%, with differences under 50% off and 85% right in sign). RPBE met it. Trends between faces are barely tested. No measured case had a halogen, a precursor or a large ligand, or was on Mo or a silicide.", "A random 162 steps were searched again on PET-MAD alone, about three times as hard and from another seed. In rev-vdW-DF2 its top was over 0.1 eV lower (about 14% of a typical barrier) in 24, and that much higher in 11. Only 10 of the lower ones were converged saddles that lead to the products, and those were at most 0.5 eV lower.", "As a test of the program alone, VASP made r²SCAN+rVV10 single points on the same structures for 1099 steps of smaller fragments without spin. Its barriers differed from our DFT code's by a mean 0.004 eV (0.6% of their mean size), and by at most 0.03."], "outcome": "The top is a saddle that was converged on DFT's forces, with a negative curvature along its mode. DFT relaxations from its two sides gave the structures before and after it. Those could stop at 0.05 eV/Å, so either may be a shelf and no true minimum.", "top_above_the_reactants_eV": {"rev-vdW-DF2": 0.17, "r²SCAN+rVV10": 0.16, "optB88-vdW": 0.15, "RPBE": 0.28, "range": "0.13 eV, 68% of their mean size (0.02 eV without RPBE)"}, "reaction_energy_eV": {"rev-vdW-DF2": -1.3, "r²SCAN+rVV10": -1.49, "optB88-vdW": -1.41, "RPBE": -0.88, "range": "0.61 eV, 48% of their mean size (0.19 eV without RPBE)", "signs": "agree"}, "rates": {"about": "By transition-state theory, at kT/h over the highest in free energy of the top and the two sides, with no tunnelling, diffusion or count of equivalent paths. Where two fragments meet, a constant is per site, and is to be multiplied by both coverages. The adsorbate's atoms vibrate harmonically on a rigid slab, with imaginary modes and those under 50 cm⁻¹ raised to that, which understates the entropy of what is loosely bound.", "°C": [200, 300, 400], "forward": {"rev-vdW-DF2_zero_point_change_to_the_top_eV": -0.03, "rev-vdW-DF2_prefactor_over_the_top_at_300_°C_per_s": "2.6e+12", "log10_rate_constant_per_s": {"rev-vdW-DF2": [10.9, 11.2, 11.4], "r²SCAN+rVV10": [11.0, 11.3, 11.5], "optB88-vdW": [11.1, 11.4, 11.6], "RPBE": [9.7, 10.2, 10.6], "range": [1.4, 1.2, 1.0], "range_without_RPBE": [0.2, 0.2, 0.2]}}, "backward": {"rev-vdW-DF2_zero_point_change_to_the_top_eV": 0.05, "rev-vdW-DF2_prefactor_over_the_top_at_300_°C_per_s": "1.1e+12", "log10_rate_constant_per_s": {"rev-vdW-DF2": [-4.1, -1.3, 0.7], "r²SCAN+rVV10": [-6.1, -2.9, -0.7], "optB88-vdW": [-5.1, -2.1, -0.1], "RPBE": [-0.8, 1.4, 3.0], "range": [5.3, 4.3, 3.7], "range_without_RPBE": [2.0, 1.6, 1.4]}}}, "in_rev-vdW-DF2": {"apart": {"CF3CCHC(CF3)O*": "O to 2 Al; C to 1 Al and 1 Cu", "F*": "F to 1 Al", "CF3CCHC(CF2)O*": "O to 2 Al; C to 1 Al and 1 Cu; C to 1 Al"}, "along_the_path": {"before": {"eV_against_the_top_on_the_structures_mesh": -0.17, "parting_C10–F11_Å": 1.38, "bonded": "O to 2 Al; C to 1 Al and 1 Cu"}, "top": {"eV_against_the_top_on_the_structures_mesh": 0.0, "parting_C10–F11_Å": 1.6, "bonded": "O to 2 Al; C to 1 Al and 1 Cu; F to 1 Al"}, "after": {"eV_against_the_top_on_the_structures_mesh": -1.12, "parting_C10–F11_Å": 3.21, "bonded": "O to 2 Al; C to 1 Al and 1 Cu; F to 1 Al"}}, "at_the_top": {"bonds_to_the_slab_Å": {"O1–Al(s)": [1.92, 1.95], "C5–Al(s)": [2.03], "C5–Cu(s)": [2.11], "F11–Al(s)": [2.05]}, "own_bonds_Å": {"O1–C2": 1.39, "C2–C3": 1.36, "C3–C5": 1.44, "C5–C6": 1.5, "C6–F7": 1.37, "C6–F8": 1.38, "C6–F9": 1.37, "C2–C10": 1.45, "C10–F11": 1.6, "C10–F12": 1.32, "C10–F13": 1.34}, "bader_charge_e": -2.3, "bader_charges_e": {"O1": -1.44, "C2": 0.47, "C3": 0.03, "C5": -0.7, "C6": 1.61, "F7": -0.63, "F8": -0.68, "F9": -0.63, "C10": 1.52, "F11": -0.67, "F12": -0.62, "F13": -0.62}, "work_function_eV": {"clean": 4.58, "with_it": 4.7}, "d_band_centre_of_the_bonded_atoms_when_clean_eV": -3.3, "largest_move_of_a_slab_atom_Å": 0.3, "wavenumbers_cm-1": "210i 38 46 52 74 86 105 127 190 194 236 244 266 295 350 395 428 457 478 523 555 589 593 638 662 701 813 883 894 1002 1009 1043 1138 1146 1213 1321 1341 1575 3038", "structure_Å": "O1 0.00 0.00 0.82; C2 0.38 0.38 2.10; C3 1.60 0.91 2.42; H4 1.71 1.13 3.49; C5 2.73 1.17 1.58; C6 3.96 1.39 2.39; F7 4.53 0.25 2.88; F8 4.96 2.02 1.66; F9 3.77 2.20 3.48; C10 -0.76 0.25 2.99; F11 -1.97 0.86 2.13; F12 -0.75 0.94 4.11; F13 -1.25 -0.97 3.21; Al(s) 0.70 -1.26 -0.49; Al(s) -1.55 0.89 0.13; Cu(s) 2.98 -0.03 -0.14; Al(s) 2.64 2.50 0.05"}}, "notes": ["Whatever has over nine atoms other than H is in a wider cell than the rest. Each energy is taken against its own cell's clean slab."], "run_times": ["a search for a fragment's poses with the learned potential PET-MAD (109 atoms): 1,230 s on 16 vCPUs (AMD EPYC).", "a search for a step's saddles with the learned potential PET-MAD (109 atoms): 1,112 s on 16 vCPUs (Intel Xeon).", "rev-vdW-DF2 search for a saddle and its ends in our DFT code, with the learned potential PET-MAD choosing the steps (109 atoms): 1,254 s on 16 vCPUs (AMD EPYC).", "rev-vdW-DF2 relaxation of a slab in our DFT code (96 atoms): 142 s on 16 vCPUs (Intel Xeon).", "rev-vdW-DF2 single point on a slab in our DFT code, with a search for lower electronic states, 3 runs (96 to 109 atoms): 40 to 344 s each on 16 vCPUs (Intel Xeon).", "r²SCAN+rVV10 single point on a slab in our DFT code, with a search for lower electronic states, 2 runs (96 to 109 atoms): 136 to 375 s each on 16 vCPUs (Intel Xeon).", "optB88-vdW single point on a slab in our DFT code, with a search for lower electronic states, 2 runs (96 to 109 atoms): 31 to 41 s each on 16 vCPUs (AMD EPYC).", "RPBE single point on a slab in our DFT code, with a search for lower electronic states, 2 runs (96 to 109 atoms): 27 to 59 s each on 16 vCPUs (AMD EPYC).", "searches for saddles and their ends with a learned potential, and not DFT (109 atoms): 17 s on one shared H100.", "rev-vdW-DF2 force constants of an adsorbate by finite differences in our DFT code, 3 runs (109 atoms): 960 to 1,396 s each on 16 vCPUs (Intel Xeon)."]}